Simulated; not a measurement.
{"formula": "C19H16AuClN2", "space_group": "Cc", "property": "orbital make-up of the electronic states", "method": {"name": "r²SCAN+rVV10, with Löwdin's projections of the states", "program": "our DFT code", "known_error": "In our tests on 61 crystals, our DFT code and VASP agreed within 0.05 eV on a centre and 1 point on a share nine times in ten, but another choice of orbitals often changes a share by 10 to 60% of itself, and typically moves a centre by 0.1 eV, or by 0.3 for an early metal's d and 0.7 for a metal's p."}, "notes": ["Our DFT code projects the states on free atoms' orbitals, made orthogonal by Löwdin's method, and our own script averages over energy, so counts and shares are approximate.", "A shell's centre is the mean energy of the middle 80% of its filled states, over all its element's atoms, and its marks are the means around their 10% and 90% points. Its count includes its share of the bonds, so a formally empty shell has one too.", "Energies are from the valence-band top, and states are counted down to −12 eV. A shell may have gaps between its marks, so its centre is a mean and needn't be a level. Weight in a distant band can pull a mark far out, and the centre too.", "The shares of the highest filled and the lowest empty state are means over any states that are degenerate with them. Those within 0.3 eV can differ, since a flatter band nearby can outweigh that state.", "The rest of the states lies in shells that aren't named, such as most elements' outer s, or in no orbital, as between the atoms. Most metals' empty p shells aren't projected on, so their neighbours' counts and shares take in part of that weight.", "These states are calculated without spin–orbit coupling, which would split Au 5d.", "The remaining notes are on the crystal's structure and ground state.", "In a crystal of molecules, the gap in r²SCAN+rVV10 was typically 35 to 45% narrower than by G₀W₀ in our tests."], "caution": "Some of these results are doubtful; see the notes after them.", "values": {"filled_shells": {"N 2p": {"electrons_per_atom": 3.0, "centre_eV": -5.97, "lower_mark_eV": -10.5, "upper_mark_eV": -1.7}, "H 1s": {"electrons_per_atom": 0.7, "centre_eV": -5.85, "lower_mark_eV": -9.7, "upper_mark_eV": -3.1}, "Au 5d": {"electrons_per_atom": 9.5, "centre_eV": -2.08, "lower_mark_eV": -4.2, "upper_mark_eV": -0.7}, "C 2p": {"electrons_per_atom": 2.8, "centre_eV": -4.88, "lower_mark_eV": -9.4, "upper_mark_eV": -1.1}, "Cl 3p": {"electrons_per_atom": 5.6, "centre_eV": -1.98, "lower_mark_eV": -3.8, "upper_mark_eV": -0.8}}, "shares_within_0.3_eV_of_the_valence_band_top_percent": {"C 2p": 91, "Au 5d": 4, "Cl 3p": 1, "N 2p": 1, "the rest": 3}, "shares_within_0.3_eV_of_the_conduction_band_bottom_percent": {"C 2p": 93, "H 1s": 1, "N 2p": 1, "the rest": 5}, "shares_of_the_highest_filled_state_percent": {"C 2p": 90, "Au 5d": 4, "N 2p": 1, "Cl 3p": 1, "the rest": 4}, "shares_of_the_lowest_empty_state_percent": {"C 2p": 92, "H 1s": 1, "N 2p": 1, "the rest": 6}}, "structure": {"cell": {"a": 9.991, "b": 18.392, "c": 8.828, "beta": 99.62}, "sites": [["N", "4a", -0.0019, 0.1558, 0.0059], ["N", "4a", 0.0287, 0.1797, 0.2475], ["H", "4a", 0.0192, 0.2039, 0.7984], ["H", "4a", 0.0688, 0.253, 0.4311], ["H", "4a", 0.0492, 0.1609, 0.4828], ["H", "4a", 0.0757, 0.4835, 0.0318], ["H", "4a", 0.1372, 0.0458, 0.5227], ["H", "4a", 0.1331, 0.3565, 0.9662], ["H", "4a", 0.1995, 0.1884, 0.4151], ["H", "4a", 0.2161, 0.7932, 0.2164], ["H", "4a", 0.2224, 0.4508, 0.7362], ["H", "4a", 0.2789, 0.3463, 0.4662], ["H", "4a", 0.3193, 0.3168, 0.7769], ["H", "4a", 0.335, 0.0415, 0.4043], ["H", "4a", 0.338, 0.2977, 0.1127], ["H", "4a", 0.3996, 0.4499, 0.9524], ["H", "4a", 0.4365, 0.1528, 0.6802], ["H", "4a", 0.4959, 0.0282, 0.7778], ["Au", "4a", 0.2962, 0.1616, 0.1447], ["C", "4a", 0.0183, 0.1484, 0.8434], ["C", "4a", 0.0892, 0.0048, 0.4429], ["C", "4a", 0.0966, 0.1666, 0.1297], ["C", "4a", 0.0904, 0.1968, 0.4038], ["C", "4a", 0.1505, 0.1129, 0.8262], ["C", "4a", 0.1661, 0.4571, 0.0923], ["C", "4a", 0.182, 0.0415, 0.8776], ["C", "4a", 0.1983, 0.3862, 0.0559], ["C", "4a", 0.2425, 0.1519, 0.755], ["C", "4a", 0.2492, 0.4944, 0.2079], ["C", "4a", 0.3094, 0.0131, 0.8624], ["C", "4a", 0.3144, 0.3539, 0.1365], ["C", "4a", 0.3658, 0.1218, 0.7355], ["C", "4a", 0.3686, 0.4632, 0.2879], ["C", "4a", 0.371, 0.3381, 0.5467], ["C", "4a", 0.3995, 0.0521, 0.7909], ["C", "4a", 0.3907, 0.3235, 0.6991], ["C", "4a", 0.3994, 0.3911, 0.252], ["C", "4a", 0.453, 0.4929, 0.9029], ["Cl", "4a", 0.0293, 0.3435, 0.6664]], "relaxed_in": "r²SCAN+rVV10", "starting_structure": "a measured one from the Crystallography Open Database"}, "ground_state": {"method": "r²SCAN+rVV10", "program": "our DFT code", "energy_above_hull_meV_per_atom": 210, "magnetic_order": "none"}, "notes_on_the_results": {"notes": ["What a shell has below the lowest energy that is counted, as in the 2s bands of N, O and F, is left out, so its count can be short. That limit may run through a band here, so the marks and centres of N 2p may depend on it."]}, "run_times": {"this_property": ["Our DFT code, r²SCAN+rVV10 single point with density of states (78 atoms, 3×3×3 k-mesh, 7×7×7 k-mesh for the density of states): 8.7 min on 16 vCPUs (Intel Xeon)."]}}